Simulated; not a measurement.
{"material": "amorphous Sc₀.₆Y₀.₄O₁.₅ on GaN", "family": "amorphous insulators on GaN and silicon carbide", "design": {"channel": "GaN", "host": "Sc", "guest": "Y", "share": 0.4, "nitrogen": 0}, "what": "one periodic stack of partly crystallised Sc₀.₆Y₀.₄O₁.₅ and GaN(0001), with two interfaces", "formula": "Ga120Sc25Y17H18N120O72", "method": "Quenched from the melt with the learned potential PET-MAD, and partly relaxed in r²SCAN with the channel's inner planes held. The barriers use this stack's line-up, HSE06 edges for the channel, and dielectric-dependent PBE0 edges for the vibrating glass. The channel is two mirrored halves, whose backs are capped with hydrogen and face each other across a gap.", "check_against_measurements": {"summary": "Barriers for holes were compared with 18 photoemission values from three groups, mostly of simple oxides on GaN. A change of insulator within one group's values was 0.63 eV off, against 1.03 eV for predicting no change, but among the metal oxides alone it was hardly better than predicting no change. Barriers for electrons failed the same check (1.6 eV off, no better than no change), and oxynitrides, the interface's own dipole and the other properties are unchecked.", "properties": {"barrier for holes": {"bar": "missed, with an error in a change of 0.63 eV, where 0.5 was allowed and predicting no change gives 1.03", "least_change_taken_as_resolved": "0.65 eV"}}, "failed": {"barrier for electrons": "an error in a change of 1.63 eV, against a bar of 0.50 and 1.60 for predicting no change"}}, "known_limit": "Against 12 measured cases on GaN and SiC, ten of this method's conduction edges were within about 0.8 eV, as often high as low. MgO's was about 3 eV too low, and that of an oxide of Al and Ti 1.5 eV too high. So a change in the barrier for electrons between insulators was no better than predicting none.", "caveats": ["By our own rule, a cell is partly crystallised if its cations' strongest Bragg peak is over half a perfect crystal's. Glassy ones have 0.15 to 0.4 of it, and some lie between.", "The hybrid's gaps of these glasses can miss those of real films by about 2 eV either way. Silica's is 9.9 eV against a measured 8.9 (Afanas'ev and Stesmans, 2000), and MgO's barriers on GaN are 2.3 eV for holes and 0.1 for electrons, against a measured 1.2 and 2.8 (Supardan and colleagues, 2019)."], "quench_ps": 13.8, "partly_crystallised": true, "strongest_bragg_peak_of_the_cations": 0.641, "barriers_ev": {"electrons": 1.614, "holes": 1.04}, "r2scan_gap_at_one_k_point_ev": 2.403, "largest_force_left_ev_angstrom": 0.054, "structure_from_learned_potential": {"lattice_angstrom": [[9.567, 5.524, 0.0], [-9.567, 5.524, 0.0], [0.0, 0.0, 44.739]], "sites_fractional": [["Ga", 0.0014, 0.4959, 0.624], ["Ga", 0.1688, 0.8265, 0.6267], ["Ga", 0.0038, 0.9955, 0.6271], ["Ga", 0.1683, 0.3269, 0.6248], ["Ga", 0.3368, 0.6628, 0.6295], ["Ga", 0.3354, 0.1608, 0.6269], ["Ga", 0.5018, 0.4958, 0.63], ["Ga", 0.6672, 0.828, 0.6284], ["Ga", 0.5018, 0.9948, 0.6273], ["Ga", 0.6671, 0.3285, 0.6277], ["Ga", 0.8347, 0.6603, 0.6273], ["Ga", 0.8323, 0.1592, 0.6252], ["N", 0.1715, 0.6624, 0.6125], ["N", 0.335, 0.9943, 0.6129], ["N", 0.1693, 0.1602, 0.612], ["N", 0.3369, 0.4972, 0.6138], ["N", 0.5026, 0.8293, 0.6132], ["N", 0.5004, 0.3304, 0.6135], ["N", 0.6672, 0.6615, 0.6141], ["N", 0.835, 0.9928, 0.6129], ["N", 0.6662, 0.1625, 0.6126], ["N", 0.8321, 0.4942, 0.6123], ["N", 0.0014, 0.8263, 0.6128], ["N", 0.0, 0.327, 0.6117], ["Ga", 0.1683, 0.6668, 0.569], ["Ga", 0.3338, 0.9994, 0.5692], ["Ga", 0.167, 0.1653, 0.5688], ["Ga", 0.3348, 0.5007, 0.5698], ["Ga", 0.5004, 0.8328, 0.5696], ["Ga", 0.5, 0.3335, 0.5697], ["Ga", 0.6664, 0.6659, 0.5699], ["Ga", 0.8333, 0.9984, 0.5692], ["Ga", 0.6661, 0.1663, 0.569], ["Ga", 0.8325, 0.4992, 0.5689], ["Ga", 0.0001, 0.8322, 0.5692], ["Ga", 0.9998, 0.3323, 0.5684], ["N", 0.0, 0.5, 0.5548], ["N", 0.1667, 0.8333, 0.5548], ["N", 0.0, 0.0, 0.5548], ["N", 0.1667, 0.3333, 0.5548], ["N", 0.3333, 0.6667, 0.5548], ["N", 0.3333, 0.1667, 0.5548], ["N", 0.5, 0.5, 0.5548], ["N", 0.6667, 0.8333, 0.5548], ["N", 0.5, 0.0, 0.5548], ["N", 0.6667, 0.3333, 0.5548], ["N", 0.8333, 0.6667, 0.5548], ["N", 0.8333, 0.1667, 0.5548], ["Ga", 0.0, 0.5, 0.511], ["Ga", 0.1667, 0.8333, 0.511], ["Ga", 0.0, 0.0, 0.511], ["Ga", 0.1667, 0.3333, 0.511], ["Ga", 0.3333, 0.6667, 0.511], ["Ga", 0.3333, 0.1667, 0.511], ["Ga", 0.5, 0.5, 0.511], ["Ga", 0.6667, 0.8333, 0.511], ["Ga", 0.5, 0.0, 0.511], ["Ga", 0.6667, 0.3333, 0.511], ["Ga", 0.8333, 0.6667, 0.511], ["Ga", 0.8333, 0.1667, 0.511], ["N", 0.1667, 0.6667, 0.4967], ["N", 0.3333, 1.0, 0.4967], ["N", 0.1667, 0.1667, 0.4967], ["N", 0.3333, 0.5, 0.4967], ["N", 0.5, 0.8333, 0.4967], ["N", 0.5, 0.3333, 0.4967], ["N", 0.6667, 0.6667, 0.4967], ["N", 0.8333, 1.0, 0.4967], ["N", 0.6667, 0.1667, 0.4967], ["N", 0.8333, 0.5, 0.4967], ["N", 0.0, 0.8333, 0.4967], ["N", 1.0, 0.3333, 0.4967], ["Ga", 0.1667, 0.6667, 0.453], ["Ga", 0.3333, 1.0, 0.453], ["Ga", 0.1667, 0.1667, 0.453], ["Ga", 0.3333, 0.5, 0.453], ["Ga", 0.5, 0.8333, 0.453], ["Ga", 0.5, 0.3333, 0.453], ["Ga", 0.6667, 0.6667, 0.453], ["Ga", 0.8333, 1.0, 0.453], ["Ga", 0.6667, 0.1667, 0.453], ["Ga", 0.8333, 0.5, 0.453], ["Ga", 0.0, 0.8333, 0.453], ["Ga", 1.0, 0.3333, 0.453], ["N", 0.0, 0.5, 0.4387], ["N", 0.1667, 0.8333, 0.4387], ["N", 0.0, 0.0, 0.4387], ["N", 0.1667, 0.3333, 0.4387], ["N", 0.3333, 0.6667, 0.4387], ["N", 0.3333, 0.1667, 0.4387], ["N", 0.5, 0.5, 0.4387], ["N", 0.6667, 0.8333, 0.4387], ["N", 0.5, 0.0, 0.4387], ["N", 0.6667, 0.3333, 0.4387], ["N", 0.8333, 0.6667, 0.4387], ["N", 0.8333, 0.1667, 0.4387], ["Ga", 0.0, 0.5, 0.3949], ["Ga", 0.1667, 0.8333, 0.3949], ["Ga", 0.0, 0.0, 0.3949], ["Ga", 0.1667, 0.3333, 0.3949], ["Ga", 0.3333, 0.6667, 0.3949], ["Ga", 0.3333, 0.1667, 0.3949], ["Ga", 0.5, 0.5, 0.3949], ["Ga", 0.6667, 0.8333, 0.3949], ["Ga", 0.5, 0.0, 0.3949], ["Ga", 0.6667, 0.3333, 0.3949], ["Ga", 0.8333, 0.6667, 0.3949], ["Ga", 0.8333, 0.1667, 0.3949], ["N", 0.1667, 0.6667, 0.3806], ["N", 0.3333, 1.0, 0.3806], ["N", 0.1667, 0.1667, 0.3806], ["N", 0.3333, 0.5, 0.3806], ["N", 0.5, 0.8333, 0.3806], ["N", 0.5, 0.3333, 0.3806], ["N", 0.6667, 0.6667, 0.3806], ["N", 0.8333, 1.0, 0.3806], ["N", 0.6667, 0.1667, 0.3806], ["N", 0.8333, 0.5, 0.3806], ["N", 0.0, 0.8333, 0.3806], ["N", 1.0, 0.3333, 0.3806], ["H", 0.3333, 1.0, 0.3578], ["H", 0.1667, 0.1667, 0.3578], ["H", 0.3333, 0.5, 0.3578], ["H", 0.5, 0.8333, 0.3578], ["H", 0.6667, 0.6667, 0.3578], ["H", 0.6667, 0.1667, 0.3578], ["H", 0.8333, 0.5, 0.3578], ["H", 0.0, 0.8333, 0.3578], ["H", 1.0, 0.3333, 0.3578], ["Ga", 0.9982, 0.5035, 0.9989], ["Ga", 0.166, 0.8381, 0.9994], ["Ga", 0.9975, 0.0044, 0.9986], ["Ga", 0.1708, 0.3314, 0.9989], ["Ga", 0.3332, 0.6677, 0.0081], ["Ga", 0.3303, 0.166, 0.0007], ["Ga", 0.5012, 0.5059, 0.0011], ["Ga", 0.6682, 0.8393, 0.9992], ["Ga", 0.4992, 0.0056, 0.9985], ["Ga", 0.6626, 0.335, 0.9993], ["Ga", 0.8319, 0.6723, 0.9993], ["Ga", 0.8311, 0.1692, 0.9992], ["N", 0.1657, 0.6699, 0.0139], ["N", 0.3322, 0.9996, 0.0146], ["N", 0.1639, 0.165, 0.0149], ["N", 0.3321, 0.5006, 0.0154], ["N", 0.4995, 0.8377, 0.0137], ["N", 0.4975, 0.3364, 0.0144], ["N", 0.6671, 0.6729, 0.0147], ["N", 0.832, 0.0044, 0.0144], ["N", 0.6656, 0.1696, 0.0141], ["N", 0.8319, 0.5035, 0.0134], ["N", 0.9999, 0.8368, 0.0137], ["N", 0.0017, 0.3367, 0.0127], ["Ga", 0.1645, 0.6671, 0.0587], ["Ga", 0.3334, 0.9999, 0.0579], ["Ga", 0.166, 0.1659, 0.058], ["Ga", 0.3329, 0.4978, 0.0592], ["Ga", 0.5025, 0.8363, 0.0585], ["Ga", 0.5, 0.3333, 0.058], ["Ga", 0.6673, 0.6678, 0.058], ["Ga", 0.8339, 0.001, 0.0578], ["Ga", 0.667, 0.1673, 0.0577], ["Ga", 0.8327, 0.5004, 0.0574], ["Ga", 0.9998, 0.8342, 0.0575], ["Ga", 0.0003, 0.3334, 0.0571], ["N", 0.0, 0.5, 0.0724], ["N", 0.1667, 0.8333, 0.0724], ["N", 0.0, 0.0, 0.0724], ["N", 0.1667, 0.3333, 0.0724], ["N", 0.3333, 0.6667, 0.0724], ["N", 0.3333, 0.1667, 0.0724], ["N", 0.5, 0.5, 0.0724], ["N", 0.6667, 0.8333, 0.0724], ["N", 0.5, 0.0, 0.0724], ["N", 0.6667, 0.3333, 0.0724], ["N", 0.8333, 0.6667, 0.0724], ["N", 0.8333, 0.1667, 0.0724], ["Ga", 0.0, 0.5, 0.1161], ["Ga", 0.1667, 0.8333, 0.1161], ["Ga", 0.0, 0.0, 0.1161], ["Ga", 0.1667, 0.3333, 0.1161], ["Ga", 0.3333, 0.6667, 0.1161], ["Ga", 0.3333, 0.1667, 0.1161], ["Ga", 0.5, 0.5, 0.1161], ["Ga", 0.6667, 0.8333, 0.1161], ["Ga", 0.5, 0.0, 0.1161], ["Ga", 0.6667, 0.3333, 0.1161], ["Ga", 0.8333, 0.6667, 0.1161], ["Ga", 0.8333, 0.1667, 0.1161], ["N", 0.1667, 0.6667, 0.1304], ["N", 0.3333, 1.0, 0.1304], ["N", 0.1667, 0.1667, 0.1304], ["N", 0.3333, 0.5, 0.1304], ["N", 0.5, 0.8333, 0.1304], ["N", 0.5, 0.3333, 0.1304], ["N", 0.6667, 0.6667, 0.1304], ["N", 0.8333, 1.0, 0.1304], ["N", 0.6667, 0.1667, 0.1304], ["N", 0.8333, 0.5, 0.1304], ["N", 0.0, 0.8333, 0.1304], ["N", 1.0, 0.3333, 0.1304], ["Ga", 0.1667, 0.6667, 0.1742], ["Ga", 0.3333, 1.0, 0.1742], ["Ga", 0.1667, 0.1667, 0.1742], ["Ga", 0.3333, 0.5, 0.1742], ["Ga", 0.5, 0.8333, 0.1742], ["Ga", 0.5, 0.3333, 0.1742], ["Ga", 0.6667, 0.6667, 0.1742], ["Ga", 0.8333, 1.0, 0.1742], ["Ga", 0.6667, 0.1667, 0.1742], ["Ga", 0.8333, 0.5, 0.1742], ["Ga", 0.0, 0.8333, 0.1742], ["Ga", 1.0, 0.3333, 0.1742], ["N", 0.0, 0.5, 0.1885], ["N", 0.1667, 0.8333, 0.1885], ["N", 0.0, 0.0, 0.1885], ["N", 0.1667, 0.3333, 0.1885], ["N", 0.3333, 0.6667, 0.1885], ["N", 0.3333, 0.1667, 0.1885], ["N", 0.5, 0.5, 0.1885], ["N", 0.6667, 0.8333, 0.1885], ["N", 0.5, 0.0, 0.1885], ["N", 0.6667, 0.3333, 0.1885], ["N", 0.8333, 0.6667, 0.1885], ["N", 0.8333, 0.1667, 0.1885], ["Ga", 0.0, 0.5, 0.2322], ["Ga", 0.1667, 0.8333, 0.2322], ["Ga", 0.0, 0.0, 0.2322], ["Ga", 0.1667, 0.3333, 0.2322], ["Ga", 0.3333, 0.6667, 0.2322], ["Ga", 0.3333, 0.1667, 0.2322], ["Ga", 0.5, 0.5, 0.2322], ["Ga", 0.6667, 0.8333, 0.2322], ["Ga", 0.5, 0.0, 0.2322], ["Ga", 0.6667, 0.3333, 0.2322], ["Ga", 0.8333, 0.6667, 0.2322], ["Ga", 0.8333, 0.1667, 0.2322], ["N", 0.1667, 0.6667, 0.2465], ["N", 0.3333, 1.0, 0.2465], ["N", 0.1667, 0.1667, 0.2465], ["N", 0.3333, 0.5, 0.2465], ["N", 0.5, 0.8333, 0.2465], ["N", 0.5, 0.3333, 0.2465], ["N", 0.6667, 0.6667, 0.2465], ["N", 0.8333, 1.0, 0.2465], ["N", 0.6667, 0.1667, 0.2465], ["N", 0.8333, 0.5, 0.2465], ["N", 0.0, 0.8333, 0.2465], ["N", 1.0, 0.3333, 0.2465], ["H", 0.3333, 1.0, 0.2693], ["H", 0.1667, 0.1667, 0.2693], ["H", 0.3333, 0.5, 0.2693], ["H", 0.5, 0.8333, 0.2693], ["H", 0.6667, 0.6667, 0.2693], ["H", 0.6667, 0.1667, 0.2693], ["H", 0.8333, 0.5, 0.2693], ["H", 0.0, 0.8333, 0.2693], ["H", 1.0, 0.3333, 0.2693], ["O", 0.1619, 0.0086, 0.9074], ["Y", 0.7223, 0.7204, 0.8697], ["Sc", 0.9986, 0.3249, 0.6827], ["O", 0.5021, 0.5273, 0.9604], ["Sc", 0.6227, 0.9814, 0.7573], ["O", 0.3418, 0.9907, 0.716], ["O", 0.3309, 0.1577, 0.9601], ["O", 0.3602, 0.6811, 0.6701], ["O", 0.2918, 0.441, 0.8286], ["O", 0.3026, 0.3144, 0.8898], ["O", 0.6626, 0.8572, 0.7868], ["O", 0.6599, 0.1421, 0.7226], ["O", 0.4771, 0.006, 0.7819], ["O", 0.4942, 0.5936, 0.7588], ["O", 0.0186, 0.9781, 0.6676], ["O", 0.5108, 0.8477, 0.7209], ["Y", 0.04, 0.3532, 0.9354], ["O", 0.1746, 0.1197, 0.7255], ["Sc", 0.9986, 0.8596, 0.9328], ["O", 0.3394, 0.853, 0.9061], ["Y", 0.4385, 0.6324, 0.8041], ["O", 0.2885, 0.4666, 0.7186], ["O", 0.8477, 0.642, 0.849], ["Sc", 0.6547, 0.1754, 0.9319], ["Sc", 0.6811, 0.4836, 0.6964], ["Y", 0.0756, 0.4404, 0.8146], ["O", 0.4104, 0.7461, 0.8429], ["Sc", 0.607, 0.154, 0.8132], ["Sc", 0.7437, 0.4818, 0.8187], ["O", 0.9738, 0.1732, 0.9025], ["O", 0.6952, 0.6499, 0.7235], ["Sc", 0.4989, 0.8923, 0.8784], ["O", 0.0061, 0.6777, 0.9066], ["O", 0.6766, 0.3441, 0.7799], ["Y", 0.8102, 0.5099, 0.9301], ["O", 0.7912, 0.1489, 0.7771], ["Sc", 0.1711, 0.9777, 0.693], ["O", 0.6661, 0.852, 0.9582], ["Y", 0.0024, 0.1404, 0.7491], ["O", 0.0209, 0.8096, 0.7182], ["Sc", 0.7103, 0.7171, 0.7701], ["O", 0.6567, 0.3374, 0.9581], ["O", 0.009, 0.522, 0.9577], ["Y", 0.3126, 0.5332, 0.8762], ["Sc", 0.8136, 0.3261, 0.7501], ["O", 0.1277, 0.7489, 0.838], ["Y", 0.0329, 0.6891, 0.7591], ["O", 0.5105, 0.997, 0.6692], ["Sc", 0.6821, 0.0038, 0.6928], ["O", 0.6518, 0.323, 0.6688], ["O", 0.8369, 0.6458, 0.6692], ["Sc", 0.1794, 0.2304, 0.8117], ["O", 0.1829, 0.0942, 0.8442], ["O", 0.8767, 0.7045, 0.7857], ["O", 0.8752, 0.4163, 0.8354], ["O", 0.483, 0.1791, 0.9084], ["Sc", 0.9974, 0.5968, 0.8641], ["O", 0.9864, 0.3166, 0.7264], ["O", 0.4986, 0.024, 0.9579], ["O", 0.2209, 0.5467, 0.9188], ["Y", 0.4215, 0.3405, 0.9325], ["Sc", 0.1179, 0.1345, 0.8842], ["O", 0.5829, 0.3014, 0.8366], ["Sc", 0.3088, 0.8322, 0.8165], ["O", 0.1014, 0.4879, 0.8644], ["O", 0.6757, 0.8325, 0.6703], ["O", 0.174, 0.8136, 0.6685], ["O", 0.3358, 0.1471, 0.6687], ["Sc", 0.3335, 0.0106, 0.9329], ["O", 0.1647, 0.6585, 0.7216], ["Y", 0.8482, 0.8324, 0.697], ["O", 0.8293, 0.3432, 0.9077], ["Sc", 0.516, 0.1594, 0.6951], ["O", 0.1777, 0.8756, 0.7859], ["O", 0.8263, 0.1722, 0.9573], ["O", 0.9728, 0.9955, 0.9577], ["O", 0.5058, 0.492, 0.6723], ["Y", 0.0133, 0.8634, 0.8215], ["Sc", 0.1744, 0.6909, 0.928], ["Y", 0.3107, 0.0526, 0.7605], ["O", 0.9995, 0.2184, 0.8339], ["O", 0.8325, 0.1552, 0.6667], ["Sc", 0.3362, 0.8145, 0.6963], ["O", 0.1655, 0.8402, 0.9572], ["Sc", 0.0054, 0.6362, 0.692], ["O", 0.6125, 0.5653, 0.8055], ["Y", 0.3097, 0.3074, 0.6957], ["O", 0.1374, 0.3339, 0.7769], ["O", 0.0078, 0.0404, 0.7909], ["Y", 0.4038, 0.1724, 0.8629], ["Y", 0.5125, 0.4013, 0.7678], ["O", 0.1927, 0.3285, 0.959], ["O", 0.3386, 0.228, 0.787], ["O", 0.4305, 0.0068, 0.8435], ["Sc", 0.1673, 0.4929, 0.7478], ["O", 0.6414, 0.5337, 0.9077], ["O", 0.8065, 0.9759, 0.7254], ["Y", 0.4922, 0.6458, 0.7071], ["O", 0.8466, 0.8973, 0.8414], ["O", 0.7051, 0.0815, 0.8383], ["Sc", 0.8323, 0.0335, 0.814], ["O", 0.8282, 0.8432, 0.9093], ["Y", 0.8581, 0.2378, 0.8689], ["Sc", 0.8157, 0.0072, 0.9311], ["O", 0.6765, 0.0405, 0.9024], ["O", 0.9852, 0.4783, 0.772], ["O", 0.5343, 0.7143, 0.8922], ["O", 0.2569, 0.6455, 0.7878], ["O", 0.8269, 0.6868, 0.9578], ["O", 0.1531, 0.307, 0.6656], ["Sc", 0.6356, 0.6836, 0.9344], ["O", 0.8474, 0.4963, 0.7206], ["O", 0.5046, 0.318, 0.7211], ["O", 0.0029, 0.4901, 0.6651]]}, "structure_after_r2scan": {"lattice_angstrom": [[9.567, 5.524, 0.0], [-9.567, 5.524, 0.0], [0.0, 0.0, 44.739]], "sites_fractional": [["Ga", 0.001, 0.4977, 0.6242], ["Ga", 0.1679, 0.828, 0.6267], ["Ga", 0.0028, 0.9967, 0.6271], ["Ga", 0.1672, 0.3279, 0.6251], ["Ga", 0.3362, 0.6647, 0.6294], ["Ga", 0.3346, 0.1625, 0.6271], ["Ga", 0.5008, 0.4972, 0.63], ["Ga", 0.6664, 0.83, 0.6285], ["Ga", 0.5009, 0.9964, 0.6276], ["Ga", 0.6662, 0.3299, 0.628], ["Ga", 0.8337, 0.6617, 0.6274], ["Ga", 0.8317, 0.1612, 0.6256], ["N", 0.1709, 0.664, 0.6125], ["N", 0.3344, 0.996, 0.6131], ["N", 0.1686, 0.1616, 0.6121], ["N", 0.3359, 0.4985, 0.6139], ["N", 0.5019, 0.8312, 0.6133], ["N", 0.4997, 0.3319, 0.6135], ["N", 0.6664, 0.6632, 0.6142], ["N", 0.8343, 0.995, 0.613], ["N", 0.6657, 0.1641, 0.6128], ["N", 0.8316, 0.4956, 0.6125], ["N", 0.0005, 0.8276, 0.6128], ["N", 0.9994, 0.3287, 0.6119], ["Ga", 0.1684, 0.667, 0.5691], ["Ga", 0.3337, 0.9997, 0.5693], ["Ga", 0.167, 0.1656, 0.5689], ["Ga", 0.3347, 0.5009, 0.5699], ["Ga", 0.5003, 0.8331, 0.5697], ["Ga", 0.4999, 0.3338, 0.5698], ["Ga", 0.6662, 0.6661, 0.57], ["Ga", 0.8333, 0.9987, 0.5694], ["Ga", 0.6661, 0.1665, 0.5693], ["Ga", 0.8323, 0.4994, 0.569], ["Ga", 1.0, 0.8324, 0.5693], ["Ga", 0.9998, 0.3325, 0.5685], ["N", 0.0, 0.5, 0.5548], ["N", 0.1667, 0.8333, 0.5548], ["N", 0.0, 0.0, 0.5548], ["N", 0.1667, 0.3333, 0.5548], ["N", 0.3333, 0.6667, 0.5548], ["N", 0.3333, 0.1667, 0.5548], ["N", 0.5, 0.5, 0.5548], ["N", 0.6667, 0.8333, 0.5548], ["N", 0.5, 0.0, 0.5548], ["N", 0.6667, 0.3333, 0.5548], ["N", 0.8333, 0.6667, 0.5548], ["N", 0.8333, 0.1667, 0.5548], ["Ga", 0.0, 0.5, 0.511], ["Ga", 0.1667, 0.8333, 0.511], ["Ga", 0.0, 0.0, 0.511], ["Ga", 0.1667, 0.3333, 0.511], ["Ga", 0.3333, 0.6667, 0.511], ["Ga", 0.3333, 0.1667, 0.511], ["Ga", 0.5, 0.5, 0.511], ["Ga", 0.6667, 0.8333, 0.511], ["Ga", 0.5, 0.0, 0.511], ["Ga", 0.6667, 0.3333, 0.511], ["Ga", 0.8333, 0.6667, 0.511], ["Ga", 0.8333, 0.1667, 0.511], ["N", 0.1667, 0.6667, 0.4967], ["N", 0.3333, 1.0, 0.4967], ["N", 0.1667, 0.1667, 0.4967], ["N", 0.3333, 0.5, 0.4967], ["N", 0.5, 0.8333, 0.4967], ["N", 0.5, 0.3333, 0.4967], ["N", 0.6667, 0.6667, 0.4967], ["N", 0.8333, 1.0, 0.4967], ["N", 0.6667, 0.1667, 0.4967], ["N", 0.8333, 0.5, 0.4967], ["N", 0.0, 0.8333, 0.4967], ["N", 1.0, 0.3333, 0.4967], ["Ga", 0.1667, 0.6667, 0.453], ["Ga", 0.3333, 1.0, 0.453], ["Ga", 0.1667, 0.1667, 0.453], ["Ga", 0.3333, 0.5, 0.453], ["Ga", 0.5, 0.8333, 0.453], ["Ga", 0.5, 0.3333, 0.453], ["Ga", 0.6667, 0.6667, 0.453], ["Ga", 0.8333, 1.0, 0.453], ["Ga", 0.6667, 0.1667, 0.453], ["Ga", 0.8333, 0.5, 0.453], ["Ga", 0.0, 0.8333, 0.453], ["Ga", 1.0, 0.3333, 0.453], ["N", 0.0, 0.5, 0.4387], ["N", 0.1667, 0.8333, 0.4387], ["N", 0.0, 0.0, 0.4387], ["N", 0.1667, 0.3333, 0.4387], ["N", 0.3333, 0.6667, 0.4387], ["N", 0.3333, 0.1667, 0.4387], ["N", 0.5, 0.5, 0.4387], ["N", 0.6667, 0.8333, 0.4387], ["N", 0.5, 0.0, 0.4387], ["N", 0.6667, 0.3333, 0.4387], ["N", 0.8333, 0.6667, 0.4387], ["N", 0.8333, 0.1667, 0.4387], ["Ga", 0.0, 0.5, 0.3949], ["Ga", 0.1667, 0.8333, 0.3949], ["Ga", 0.0, 0.0, 0.3949], ["Ga", 0.1667, 0.3333, 0.3949], ["Ga", 0.3333, 0.6667, 0.3949], ["Ga", 0.3333, 0.1667, 0.3949], ["Ga", 0.5, 0.5, 0.3949], ["Ga", 0.6667, 0.8333, 0.3949], ["Ga", 0.5, 0.0, 0.3949], ["Ga", 0.6667, 0.3333, 0.3949], ["Ga", 0.8333, 0.6667, 0.3949], ["Ga", 0.8333, 0.1667, 0.3949], ["N", 0.1667, 0.6667, 0.3806], ["N", 0.3333, 1.0, 0.3806], ["N", 0.1667, 0.1667, 0.3806], ["N", 0.3333, 0.5, 0.3806], ["N", 0.5, 0.8333, 0.3806], ["N", 0.5, 0.3333, 0.3806], ["N", 0.6667, 0.6667, 0.3806], ["N", 0.8333, 1.0, 0.3806], ["N", 0.6667, 0.1667, 0.3806], ["N", 0.8333, 0.5, 0.3806], ["N", 0.0, 0.8333, 0.3806], ["N", 1.0, 0.3333, 0.3806], ["H", 0.3333, 1.0, 0.3578], ["H", 0.1667, 0.1667, 0.3578], ["H", 0.3333, 0.5, 0.3578], ["H", 0.5, 0.8333, 0.3578], ["H", 0.6667, 0.6667, 0.3578], ["H", 0.6667, 0.1667, 0.3578], ["H", 0.8333, 0.5, 0.3578], ["H", 0.0, 0.8333, 0.3578], ["H", 1.0, 0.3333, 0.3578], ["Ga", 0.9981, 0.5042, 0.9988], ["Ga", 0.1662, 0.8394, 0.9993], ["Ga", 0.9977, 0.0052, 0.9983], ["Ga", 0.1693, 0.3324, 0.999], ["Ga", 0.3335, 0.6686, 0.0077], ["Ga", 0.3305, 0.1677, 0.0005], ["Ga", 0.501, 0.5066, 0.0008], ["Ga", 0.6683, 0.8401, 0.9992], ["Ga", 0.4988, 0.0066, 0.9985], ["Ga", 0.6626, 0.3358, 0.9993], ["Ga", 0.8319, 0.6732, 0.9991], ["Ga", 0.8309, 0.1698, 0.9991], ["N", 0.166, 0.671, 0.0138], ["N", 0.3322, 0.0012, 0.0146], ["N", 0.164, 0.166, 0.0148], ["N", 0.3323, 0.5016, 0.0153], ["N", 0.4999, 0.8388, 0.0137], ["N", 0.4979, 0.3375, 0.0144], ["N", 0.6672, 0.6736, 0.0146], ["N", 0.8325, 0.0053, 0.0143], ["N", 0.6657, 0.1706, 0.0141], ["N", 0.8319, 0.5045, 0.0134], ["N", 0.9999, 0.8379, 0.0136], ["N", 0.0009, 0.3375, 0.0129], ["Ga", 0.1645, 0.6672, 0.0585], ["Ga", 0.3333, 0.0002, 0.0578], ["Ga", 0.1659, 0.1658, 0.0578], ["Ga", 0.333, 0.498, 0.059], ["Ga", 0.5025, 0.8365, 0.0583], ["Ga", 0.4999, 0.3334, 0.0578], ["Ga", 0.6674, 0.6679, 0.0578], ["Ga", 0.834, 0.0012, 0.0576], ["Ga", 0.667, 0.1675, 0.0575], ["Ga", 0.8326, 0.5005, 0.0573], ["Ga", 0.9997, 0.8344, 0.0573], ["Ga", 1.0, 0.3335, 0.057], ["N", 0.0, 0.5, 0.0724], ["N", 0.1667, 0.8333, 0.0724], ["N", 0.0, 0.0, 0.0724], ["N", 0.1667, 0.3333, 0.0724], ["N", 0.3333, 0.6667, 0.0724], ["N", 0.3333, 0.1667, 0.0724], ["N", 0.5, 0.5, 0.0724], ["N", 0.6667, 0.8333, 0.0724], ["N", 0.5, 0.0, 0.0724], ["N", 0.6667, 0.3333, 0.0724], ["N", 0.8333, 0.6667, 0.0724], ["N", 0.8333, 0.1667, 0.0724], ["Ga", 0.0, 0.5, 0.1161], ["Ga", 0.1667, 0.8333, 0.1161], ["Ga", 0.0, 0.0, 0.1161], ["Ga", 0.1667, 0.3333, 0.1161], ["Ga", 0.3333, 0.6667, 0.1161], ["Ga", 0.3333, 0.1667, 0.1161], ["Ga", 0.5, 0.5, 0.1161], ["Ga", 0.6667, 0.8333, 0.1161], ["Ga", 0.5, 0.0, 0.1161], ["Ga", 0.6667, 0.3333, 0.1161], ["Ga", 0.8333, 0.6667, 0.1161], ["Ga", 0.8333, 0.1667, 0.1161], ["N", 0.1667, 0.6667, 0.1304], ["N", 0.3333, 1.0, 0.1304], ["N", 0.1667, 0.1667, 0.1304], ["N", 0.3333, 0.5, 0.1304], ["N", 0.5, 0.8333, 0.1304], ["N", 0.5, 0.3333, 0.1304], ["N", 0.6667, 0.6667, 0.1304], ["N", 0.8333, 1.0, 0.1304], ["N", 0.6667, 0.1667, 0.1304], ["N", 0.8333, 0.5, 0.1304], ["N", 0.0, 0.8333, 0.1304], ["N", 1.0, 0.3333, 0.1304], ["Ga", 0.1667, 0.6667, 0.1742], ["Ga", 0.3333, 1.0, 0.1742], ["Ga", 0.1667, 0.1667, 0.1742], ["Ga", 0.3333, 0.5, 0.1742], ["Ga", 0.5, 0.8333, 0.1742], ["Ga", 0.5, 0.3333, 0.1742], ["Ga", 0.6667, 0.6667, 0.1742], ["Ga", 0.8333, 1.0, 0.1742], ["Ga", 0.6667, 0.1667, 0.1742], ["Ga", 0.8333, 0.5, 0.1742], ["Ga", 0.0, 0.8333, 0.1742], ["Ga", 1.0, 0.3333, 0.1742], ["N", 0.0, 0.5, 0.1885], ["N", 0.1667, 0.8333, 0.1885], ["N", 0.0, 0.0, 0.1885], ["N", 0.1667, 0.3333, 0.1885], ["N", 0.3333, 0.6667, 0.1885], ["N", 0.3333, 0.1667, 0.1885], ["N", 0.5, 0.5, 0.1885], ["N", 0.6667, 0.8333, 0.1885], ["N", 0.5, 0.0, 0.1885], ["N", 0.6667, 0.3333, 0.1885], ["N", 0.8333, 0.6667, 0.1885], ["N", 0.8333, 0.1667, 0.1885], ["Ga", 0.0, 0.5, 0.2322], ["Ga", 0.1667, 0.8333, 0.2322], ["Ga", 0.0, 0.0, 0.2322], ["Ga", 0.1667, 0.3333, 0.2322], ["Ga", 0.3333, 0.6667, 0.2322], ["Ga", 0.3333, 0.1667, 0.2322], ["Ga", 0.5, 0.5, 0.2322], ["Ga", 0.6667, 0.8333, 0.2322], ["Ga", 0.5, 0.0, 0.2322], ["Ga", 0.6667, 0.3333, 0.2322], ["Ga", 0.8333, 0.6667, 0.2322], ["Ga", 0.8333, 0.1667, 0.2322], ["N", 0.1667, 0.6667, 0.2465], ["N", 0.3333, 1.0, 0.2465], ["N", 0.1667, 0.1667, 0.2465], ["N", 0.3333, 0.5, 0.2465], ["N", 0.5, 0.8333, 0.2465], ["N", 0.5, 0.3333, 0.2465], ["N", 0.6667, 0.6667, 0.2465], ["N", 0.8333, 1.0, 0.2465], ["N", 0.6667, 0.1667, 0.2465], ["N", 0.8333, 0.5, 0.2465], ["N", 0.0, 0.8333, 0.2465], ["N", 1.0, 0.3333, 0.2465], ["H", 0.3333, 1.0, 0.2693], ["H", 0.1667, 0.1667, 0.2693], ["H", 0.3333, 0.5, 0.2693], ["H", 0.5, 0.8333, 0.2693], ["H", 0.6667, 0.6667, 0.2693], ["H", 0.6667, 0.1667, 0.2693], ["H", 0.8333, 0.5, 0.2693], ["H", 0.0, 0.8333, 0.2693], ["H", 1.0, 0.3333, 0.2693], ["O", 0.1606, 0.0089, 0.9074], ["Y", 0.7164, 0.7159, 0.8694], ["Sc", 0.9985, 0.3288, 0.6833], ["O", 0.5012, 0.5267, 0.9603], ["Sc", 0.6142, 0.9787, 0.7573], ["O", 0.3376, 0.9925, 0.716], ["O", 0.3313, 0.1604, 0.9601], ["O", 0.3565, 0.6833, 0.6701], ["O", 0.2832, 0.4349, 0.8292], ["O", 0.298, 0.3138, 0.8902], ["O", 0.6538, 0.8535, 0.7865], ["O", 0.6544, 0.1426, 0.723], ["O", 0.4675, 0.0011, 0.782], ["O", 0.487, 0.5859, 0.7591], ["O", 0.0139, 0.9794, 0.6676], ["O", 0.5053, 0.8474, 0.7211], ["Y", 0.0377, 0.3547, 0.9345], ["O", 0.1698, 0.1212, 0.7256], ["Sc", 0.9955, 0.8573, 0.9323], ["O", 0.3385, 0.8546, 0.906], ["Y", 0.4316, 0.6256, 0.8046], ["O", 0.2814, 0.468, 0.7185], ["O", 0.8416, 0.6377, 0.849], ["Sc", 0.6525, 0.1741, 0.9317], ["Sc", 0.6773, 0.4857, 0.6968], ["Y", 0.0681, 0.4354, 0.8149], ["O", 0.4023, 0.7399, 0.8432], ["Sc", 0.5999, 0.1479, 0.8131], ["Sc", 0.7345, 0.4744, 0.8193], ["O", 0.9698, 0.1711, 0.9026], ["O", 0.6905, 0.6527, 0.7234], ["Sc", 0.4958, 0.8909, 0.8778], ["O", 0.0038, 0.6765, 0.9066], ["O", 0.6708, 0.341, 0.7805], ["Y", 0.8083, 0.5093, 0.9301], ["O", 0.7832, 0.1458, 0.7776], ["Sc", 0.1667, 0.9802, 0.6929], ["O", 0.6661, 0.8516, 0.9583], ["Y", 0.9963, 0.1401, 0.7493], ["O", 0.0169, 0.8121, 0.7181], ["Sc", 0.6999, 0.7124, 0.77], ["O", 0.6559, 0.3373, 0.9582], ["O", 0.0075, 0.5222, 0.9577], ["Y", 0.307, 0.5314, 0.8761], ["Sc", 0.8076, 0.3237, 0.7503], ["O", 0.1214, 0.7456, 0.838], ["Y", 0.0182, 0.6831, 0.7584], ["O", 0.5072, 0.9993, 0.6695], ["Sc", 0.6797, 0.0073, 0.6929], ["O", 0.6489, 0.3252, 0.6691], ["O", 0.8334, 0.6479, 0.6693], ["Sc", 0.1712, 0.2253, 0.8118], ["O", 0.1747, 0.0894, 0.8444], ["O", 0.8664, 0.7021, 0.7856], ["O", 0.8673, 0.4106, 0.8359], ["O", 0.4805, 0.1788, 0.9083], ["Sc", 0.9911, 0.5936, 0.864], ["O", 0.9801, 0.3161, 0.7269], ["O", 0.4965, 0.0235, 0.958], ["O", 0.2211, 0.5491, 0.9192], ["Y", 0.4233, 0.3412, 0.9316], ["Sc", 0.1147, 0.1343, 0.8843], ["O", 0.575, 0.2937, 0.8369], ["Sc", 0.3011, 0.826, 0.816], ["O", 0.0928, 0.4816, 0.8652], ["O", 0.6724, 0.8358, 0.6703], ["O", 0.1705, 0.8157, 0.6686], ["O", 0.3325, 0.1497, 0.6689], ["Sc", 0.3316, 0.0115, 0.9329], ["O", 0.1586, 0.6591, 0.7219], ["Y", 0.8436, 0.8349, 0.6971], ["O", 0.8261, 0.3409, 0.9082], ["Sc", 0.5118, 0.1616, 0.6954], ["O", 0.167, 0.8671, 0.7857], ["O", 0.8251, 0.1718, 0.9574], ["O", 0.9722, 0.9944, 0.9576], ["O", 0.502, 0.4935, 0.6724], ["Y", 0.005, 0.8586, 0.8211], ["Sc", 0.1735, 0.6924, 0.9277], ["Y", 0.2982, 0.045, 0.7607], ["O", 0.9914, 0.2131, 0.834], ["O", 0.8313, 0.1601, 0.6671], ["Sc", 0.3312, 0.8153, 0.6966], ["O", 0.1652, 0.8406, 0.9573], ["Sc", 0.002, 0.6388, 0.6919], ["O", 0.6038, 0.5588, 0.8063], ["Y", 0.3063, 0.3095, 0.6962], ["O", 0.1306, 0.3314, 0.7773], ["O", 0.0011, 0.0377, 0.7908], ["Y", 0.395, 0.1639, 0.8627], ["Y", 0.5048, 0.3943, 0.7686], ["O", 0.1867, 0.3292, 0.9592], ["O", 0.3305, 0.2207, 0.7875], ["O", 0.4242, 0.0008, 0.8434], ["Sc", 0.1617, 0.4934, 0.7484], ["O", 0.6395, 0.5335, 0.9077], ["O", 0.8008, 0.9776, 0.7255], ["Y", 0.4867, 0.6462, 0.7069], ["O", 0.8377, 0.8914, 0.8409], ["O", 0.6962, 0.0743, 0.8388], ["Sc", 0.8241, 0.0287, 0.8138], ["O", 0.8248, 0.8412, 0.9092], ["Y", 0.852, 0.2337, 0.869], ["Sc", 0.8148, 0.0072, 0.9309], ["O", 0.6735, 0.0392, 0.9025], ["O", 0.9785, 0.4762, 0.7725], ["O", 0.5309, 0.713, 0.8926], ["O", 0.2513, 0.6391, 0.7881], ["O", 0.8276, 0.6864, 0.9579], ["O", 0.1504, 0.3076, 0.6658], ["Sc", 0.6302, 0.6839, 0.9336], ["O", 0.8441, 0.4997, 0.7212], ["O", 0.5018, 0.3213, 0.7212], ["O", 0.002, 0.493, 0.6653]]}, "definitions": "The barrier for holes is the channel's valence edge less the insulator's, and that for electrons is the insulator's conduction edge less the channel's. By our own rule, the glass's valence edge passes over one filled level for every 20 anions, which in oxides usually puts it 0.2 to 0.7 eV under the highest, and with nitrogen can put it further. Its conduction edge passes over up to as many empty levels that are spread over fewer than ten atoms.", "run_times": ["r²SCAN and HSE06 on the channel's crystal (4 atoms): 11 s on 16 vCPUs (Intel Xeon).", "melt, quench and vibrations of the glass with PET-MAD, 6 runs (100 atoms): 2,386 to 2,491 s each on 4 vCPUs (AMD EPYC).", "r²SCAN relaxation of the glass in the DFT code, 6 runs (100 atoms): 140 to 402 s each on 16 vCPUs (AMD EPYC, Intel Xeon).", "levels of the glass in the DFT code, once with HSE06 and twice with dielectric-dependent PBE0, 6 runs (100 atoms): 221 to 456 s each on 16 vCPUs (AMD EPYC, Intel Xeon).", "melt and quench of the insulator on the channel with PET-MAD, 10 runs (282 atoms): 940 to 3,531 s each on 16 vCPUs (AMD EPYC, Intel Xeon).", "r²SCAN relaxation of the stack in the DFT code, 10 runs (372 atoms): 369 to 1,076 s each on 16 vCPUs (AMD EPYC, Intel Xeon)."]}